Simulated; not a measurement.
{"formula": "Pt5Zn2Al", "space_group": "Pbam", "property": "orbital make-up of the electronic states", "method": {"name": "r²SCAN, with Löwdin's projections of the states", "program": "our DFT code", "known_error": "In our tests on 61 crystals, our DFT code and VASP agreed within 0.05 eV on a centre and 1 point on a share nine times in ten, but another choice of orbitals often changes a share by 10 to 60% of itself, and typically moves a centre by 0.1 eV, or by 0.3 for an early metal's d and 0.7 for a metal's p."}, "notes": ["Our DFT code projects the states on free atoms' orbitals, made orthogonal by Löwdin's method, and our own script averages over energy, so counts and shares are approximate.", "A shell's centre is the mean energy of the middle 80% of its filled states, over all its element's atoms, and its marks are the means around their 10% and 90% points. Its count includes its share of the bonds, so a formally empty shell has one too.", "In our tests against measurement (in arXiv:1505.05245 and arXiv:2007.11150), r²SCAN put the d states of Zn and Cd 1.6 to 3.2 eV too high.", "Energies are from the Fermi level, and states are counted down to −12 eV, or −17 for Zn 3d and Al 3p. A shell may have gaps between its marks, so its centre is a mean and needn't be a level. Weight in a distant band can pull a mark far out, and the centre too.", "Densities of states are of both spins, and are converged to about 5%, except beside narrow peaks and in dips. Those at the Fermi level are averaged over about 0.1 eV, so beside a steep edge they take in its tail.", "The rest of the states lies in shells that aren't named, such as most elements' outer s, or in no orbital, as between the atoms. Most metals' empty p shells aren't projected on, so their neighbours' counts and shares take in part of that weight.", "These states are calculated without spin–orbit coupling, which would split Pt 5d."], "values": {"filled_shells": {"Pt 5d": {"electrons_per_atom": 9.2, "centre_eV": -3.26, "lower_mark_eV": -5.9, "upper_mark_eV": -1.1}, "Zn 3d": {"electrons_per_atom": 10.0, "centre_eV": -7.17, "lower_mark_eV": -7.5, "upper_mark_eV": -5.9}, "Al 3p": {"electrons_per_atom": 2.4, "centre_eV": -4.57, "lower_mark_eV": -7.9, "upper_mark_eV": -0.8}}, "states_at_the_fermi_level_per_eV_per_atom": 0.38, "mean_states_per_eV_per_atom_in_ranges_from_the_fermi_level": {"−1.5 to 0 eV": 0.75, "−0.3 to 0 eV": 0.45, "0 to 0.3 eV": 0.27, "0 to 1.5 eV": 0.25}, "shares_at_the_fermi_level_percent": {"Pt 5d": 72, "Al 3p": 8, "Zn 3d": 1, "the rest": 19}, "states_at_the_fermi_level_per_eV_per_atom_of_its_element": {"Pt 5d": 0.44, "Zn 3d": 0.011, "Al 3p": 0.25}}, "structure": {"cell": {"a": 5.418, "b": 10.655, "c": 4.021}, "sites": [["Pt", "2a", 0, 0, 0], ["Pt", "4g", 0.0688, 0.2634, 0], ["Pt", "4h", 0.1958, 0.607, 0.5], ["Zn", "4h", 0.1821, 0.8611, 0.5], ["Al", "2c", 0, 0.5, 0]], "relaxed_in": "r²SCAN", "starting_structure": "a calculated one from the Alexandria database"}, "ground_state": {"method": "r²SCAN", "program": "our DFT code", "energy_above_hull_meV_per_atom": 12, "magnetic_order": "none"}, "notes_on_the_results": {"notes": ["Within 1.5 eV of the Fermi level the density of states, per eV and atom and averaged over about 0.1 eV, is highest (1.31) at the lower end of that range. Within 1.5 eV of the Fermi level it is lowest (0.16) at +0.80 eV."]}, "run_times": {"this_property": ["Our DFT code, r²SCAN single point with density of states (16 atoms, 252 k-points, 1,344-point k-mesh for the density of states): 41 s on 16 vCPUs (AMD EPYC)."]}}